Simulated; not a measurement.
{"formula": "C10H12N4O", "space_group": "P2/c", "property": "Bader charges", "method": {"name": "r²SCAN+rVV10, with Bader's analysis of the density", "program": "our DFT code", "known_error": "In our tests on over 100 crystals, our DFT code's and VASP's mean charges of an element differed by 0.01 e in the median, and by about 0.3 e at most, in perchlorates, where our DFT code's match a calculation with all the electrons."}, "notes": ["Sites are numbered by element in the order of the structure's list, and are given only where an element's atoms differ by 0.05 e or more.", "A Bader charge is not an oxidation state: in a salt it's usually smaller, and in an alloy it also counts how the atoms share the space.", "Our own script averages the atoms' charges, and gives any maximum of the density on a bond between two like atoms of a non-metal or metalloid to those atoms."], "caution": "The crystal's structure or ground state is in some doubt; see the notes after the results.", "structure": {"cell": {"a": 11.871, "b": 6.38, "c": 6.63, "beta": 105.06}, "sites": [["C", "4g", 0.1424, 0.0195, 0.0018], ["C", "4g", 0.2298, 0.1584, 0.9718], ["C", "4g", 0.3085, 0.4458, 0.8745], ["C", "4g", 0.3486, 0.1196, -0.0001], ["C", "4g", 0.3981, 0.3009, 0.9392], ["H", "4g", 0.0123, 0.3107, 0.1403], ["H", "4g", 0.1275, 0.4295, 0.8494], ["H", "4g", 0.1669, 0.1449, 0.5312], ["H", "4g", 0.3099, 0.3975, 0.3135], ["H", "4g", 0.3922, -0.0245, 0.0602], ["H", "4g", 0.488, 0.3262, 0.9405], ["O", "2e", 0, 0.4064, 0.25], ["N", "4g", 0.0368, 0.0809, 0.9913], ["N", "4g", 0.208, 0.3592, 0.8956]], "relaxed_in": "r²SCAN+rVV10", "starting_structure": "a measured one from the Crystallography Open Database"}, "values": {"mean_charges_e": {"C": 0.28, "H": 0.24, "O": -1.26, "N": -1.11}, "charges_of_unlike_sites_e": {"C1": 0.67, "C2": 0.4, "C3": 0.41, "C4": -0.05, "C5": -0.04, "H1": 0.61, "H2": 0.53, "H3": 0.08, "H4": 0.1, "H5": 0.07, "H6": 0.07, "N1": -0.86, "N2": -1.36}, "mean_basin_volumes_Å3": {"C": 10.7, "H": 5.2, "O": 19.1, "N": 13.6}}, "ground_state": {"method": "r²SCAN+rVV10", "program": "our DFT code", "energy_above_hull_meV_per_atom": 220, "magnetic_order": "none"}, "notes_on_the_results": {"notes": ["The remaining notes are on the crystal's structure and ground state.", "Its volume ends 8% smaller than in the measured structure from which it began. The calculation leaves out thermal and zero-point expansion.", "In our tests on crystals of molecules, so narrow a gap in r²SCAN+rVV10 was typically 25 to 40% narrower than HSE06's, which may itself be too narrow."]}, "run_times": {"this_property": ["Our DFT code, r²SCAN+rVV10 single point with Bader charges (54 atoms, 90 k-points): 13 s on 16 vCPUs (AMD EPYC)."]}}